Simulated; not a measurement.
{"formula": "CaMnAs2", "space_group": "P4/nmm", "property": "magnetic moments under pressure", "method": {"name": "r²SCAN, from cells of slightly less and more volume with the shape and atoms relaxed, at 0 K", "program": "dft", "known_error": "In our tests of r²SCAN on three strongly magnetic metals, the net moment's fall with pressure was within 12% of the measured one in two of them, but three times too small in YFe₂, and in 29 crystals whose d ln m/d ln V was 1 or more, another meta-GGA found no magnetic order in half, and typically differed by a factor of two in the rest."}, "notes": ["The remaining notes are on the crystal's structure and ground state.", "r²SCAN can give a metal moments that are too large, or that the real one lacks, and can choose the wrong order."], "caution": "Some of these results are doubtful; see the notes after them.", "values": {"log_moment_slope_with_log_volume": 0.37, "hydrostatic_bulk_modulus_GPa": 54.4}, "structure": {"origin_choice": 2, "cell": {"a": 3.975, "c": 10.65}, "sites": [["Ca", "2c", 0.25, 0.25, 0.2813], ["Mn", "2a", 0.75, 0.25, 0], ["As", "2b", 0.75, 0.25, 0.5], ["As", "2c", 0.25, 0.25, 0.8528]], "relaxed_in": "r²SCAN", "starting_structure": "a calculated one from the Alexandria database"}, "ground_state": {"method": "r²SCAN", "program": "dft", "energy_above_hull_meV_per_atom": 25, "magnetic_order": "antiferromagnetic"}, "notes_on_the_results": {"notes": ["With 2% less and more volume (steps of 0.02 in ln V), and the shape and atoms relaxed, in the same magnetic order, the pressure changes by +1.13 and −1.04 GPa, which is a bulk modulus of 54.4 GPa. Each 1% of volume changes a by 0.29% and c by 0.42%.", "The integral of the spin density's size, which is 1.07 μB per atom, changes by −0.76% when squeezed and by +0.72% when stretched, so d ln m/d ln V is 0.37.", "A small strain leads to a lower energy, so the structure may be unstable, and these results are for it with its symmetry kept."]}, "run_times": {"this_property": ["r²SCAN relaxation in a fixed cell, 5 runs (8 atoms, 588 k-points, spin-polarised): from 22 s (1 step) to 68 s (3 steps) on 16 vCPUs (Intel Xeon), summing to 3.2 min."]}}